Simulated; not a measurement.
{"formula": "Zn2Ga8Al", "space_group": "C2/m", "property": "relaxed structure and formation energy", "method": {"name": "r²SCAN", "program": "dft", "known_error": "On alloys and other crystals with few anions or none in our tests, it missed measured formation enthalpies by 0.05 eV per atom and volumes by 1.5% on average. Its competing phases and elements may have used any of our builds. Put on one zero, their energies agreed within 0.13 meV per atom in nine of ten, but about one magnetic run in fifty ended in another state."}, "notes": ["The hull is built from a list of measured and predicted phases of these elements, in the same method. Most of those were relaxed by a learned potential and then loosely by DFT, which in a few left the potential's cell as it was.", "The states at the Fermi level are averaged over about 0.1 eV.", "A label such as Ga1 counts that element's sites, in the structure's order.", "The formation energy is relative to hcp Zn, α-Ga and fcc Al.", "Our list of phases has no other structure of this formula, so none was compared."], "caution": "Some of these results are doubtful; see the notes after them.", "structure": {"cell": {"a": 10.766, "b": 8.223, "c": 4.663, "beta": 97.42}, "sites": [["Zn", "4i", 0.1266, 0, 0.5624], ["Ga", "4i", 0.2505, 0, 0.1416], ["Ga", "4i", 0.3765, 0, 0.6952], ["Ga", "8j", 0.0703, 0.2858, 0.7796], ["Al", "2a", 0, 0, 0]], "relaxed_in": "r²SCAN", "before_relaxation": {"source": "a calculated one from the Alexandria database", "space_group": "C2/m", "cell": {"a": 11.024, "b": 8.316, "c": 4.735, "beta": 97.58}, "sites": [["Zn", "4i", 0.1268, 0, 0.5568], ["Ga", "4i", 0.2487, 0, 0.1311], ["Ga", "4i", 0.3796, 0, 0.6894], ["Ga", "8j", 0.0722, 0.2857, 0.7835], ["Al", "2a", 0, 0, 0]]}}, "values": {"formation_energy_eV_per_atom": 0.102, "energy_above_hull_meV_per_atom": 102, "cohesive_energy_eV_per_atom": 2.56, "band_gap_eV": 0.0, "states_at_fermi_level_per_eV_per_atom": 0.31, "unenhanced_sommerfeld_coefficient_mJ_per_K2_per_mol_of_atoms": 0.74, "density_g_per_cm3": 5.81, "volume_Å3_per_atom": 18.61, "magnetic_order": "none", "dimensions_of_bonding": 3, "is_polar": false, "nearest_neighbours_Å": {"Zn–Ga": 2.51, "Ga–Ga": 2.6, "Zn–Al": 2.6}, "neighbours": {"Zn": "5 Ga at 2.51 to 2.85 Å, 2 Al at 2.60 and 2.79 Å and 1 Zn at 2.71 Å", "Ga1": "2 Zn at 2.51 and 2.85 Å, 4 Ga (2 at 2.60, 1 at 2.63 and 1 at 2.76 Å) and 1 Al at 2.69 Å", "Ga2": "8 Ga at 2.63 to 3.01 Å and 1 Zn at 2.68 Å", "Ga3": "6 Ga at 2.60 to 3.01 Å, 1 Zn at 2.66 Å and 1 Al at 2.71 Å", "Al": "4 Zn (2 at 2.60 and 2 at 2.79 Å) and 6 Ga (2 at 2.69 and 4 at 2.71 Å)"}, "lowest_mixture_of_other_formulas": [{"formula": "Ga", "share_of_atoms": 0.727}, {"formula": "Zn", "share_of_atoms": 0.182}, {"formula": "Al", "share_of_atoms": 0.091}], "energy_above_that_mixture_meV_per_atom": 102}, "notes_on_the_results": {"notes": ["DFT reaches this structure both by itself and after a learned potential has taken the relaxation's first steps. No distortion of lower symmetry was looked for, except any that an order of spins or orbitals brings, so the crystal may be unstable against one.", "In a separate calculation of its elastic constants at 0 K, a strain lowered the structure's energy, so it came out mechanically unstable. These values are for it undistorted.", "No moments survive from a start with parallel spins."]}, "run_times": {"relaxation_and_ground_state": ["The learned potential PET-MAD, first guess at the structure, which DFT may not use (11 atoms): 11 s on 4 vCPUs (AMD EPYC).", "r²SCAN single point, 3 runs (11 atoms): from 15 s (54 k-points, spin-polarised) to 18 s (175 k-points, light settings) on 4 vCPUs (AMD EPYC), summing to 48 s.", "r²SCAN single point, 2 runs (11 atoms): 8 s (175 k-points, spin-polarised, light settings) and 13 s (432 k-points) on 16 vCPUs (AMD EPYC).", "r²SCAN relaxation, 3 runs (11 atoms): from 9 s (75 k-points, 5 steps) to 42 s (432 k-points, 8 steps) on 16 vCPUs (AMD EPYC), summing to 73 s.", "r²SCAN single point with band energies (11 atoms, 252 k-points, bands at 300 k-points): 16 s on 16 vCPUs (AMD EPYC).", "Together these used 33 vCPU-minutes."]}}